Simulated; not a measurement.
{"formula": "Rb2NaCeCl6", "space_group": "Fm-3m", "property": "refractive index and optical absorption", "method": {"name": "r²SCAN+U by independent particles, moved to HSE06's gap, without excitons, local fields, phonons or spin–orbit coupling", "program": "dft", "known_error": "We have no test on magnets, and in our tests on 54 other crystals with direct gaps over 1.2 eV, it missed the refractive index measured below the gap by 3% on average."}, "notes": ["Spin–orbit coupling, which is left out, splits a partly filled f shell, and may change the gap and this spectrum markedly.", "The onsets share the error of HSE06's gap. We have no test on such magnets, and in our tests on 44 magnetic insulators of 3d metals HSE06 missed the measured gap by 0.7 eV on average.", "The remaining notes are on the crystal's structure and ground state.", "In our tests on UO₂, CeO₂ and CeF₃, the gap in r²SCAN+U was about 1 to 3 eV too narrow (against the measured gaps in Chen and Kaltsoyannis, J. Phys. Chem. C 126, 11426, 2022; Lukens et al., Chemical Science, 2023; and Itoh et al., Journal of Luminescence, 2009).", "r²SCAN+U can choose the wrong magnetic order, or give one to a crystal that really has none."], "caution": "Some of these results are doubtful; see the notes after them.", "values": {"refractive_index_at_long_wavelengths": 1.55, "electronic_permittivity": 2.41, "refractive_index_at_589_nm": 1.57, "abbe_number": 60, "onset_of_direct_absorption_at_1_per_μm_eV": 6.04, "onset_above_band_gap_eV": 1.32, "onset_of_direct_absorption_at_10_per_μm_eV": 7.93, "direct_absorption_at_589_nm_per_μm": 0, "efficiency_of_an_ideal_solar_cell_0.5_μm_thick_by_direct_absorption_percent": 0.0}, "structure": {"cell": {"a": 10.87}, "sites": [["Rb", "8c", 0.25, 0.25, 0.25], ["Na", "4a", 0, 0, 0], ["Ce", "4b", 0.5, 0.5, 0.5], ["Cl", "24e", 0.2486, 0, 0]], "relaxed_in": "r²SCAN+U (U = 1 eV on Ce)", "starting_structure": "a calculated one from the Materials Project"}, "ground_state": {"method": "r²SCAN+U", "program": "dft", "energy_above_hull_meV_per_atom": 46, "magnetic_order": "ferromagnetic", "kind_of_order_is_decided_in_this_method": false}, "notes_on_the_results": {"notes": ["Every transition is moved up by 2.57 eV, which makes the least direct gap 4.72 eV, as in HSE06. That is also its band gap.", "The transition across r²SCAN+U's least direct gap, at L, is forbidden or nearly so: its Kane energy 2|p|²/m is under 0.01 eV. No transition at that point up to 3.0 eV higher has a mean Kane energy of 1 eV.", "Direct absorption that is under 1 per μm, but can still matter in a thick piece, begins at the least direct gap of 4.72 eV.", "Up to 12 eV, the mean ε₂, smoothed by 0.1 eV, has peaks of 0.17 at 6.2 eV, 0.62 at 8.1 eV, 3.7 at 9.1 eV and 5.2 at 11.7 eV.", "The shift exceeds the gap that it corrects, so the strength of the absorption near the edge is uncertain. Where that absorption is strong, the index is uncertain too, even at long wavelengths. In a magnet one shift for all transitions is crude, and those within an ion's own shell, which colour many such crystals, are missing. r²SCAN+U misplaces the f levels of Ce, so the transitions from or to them are unreliable.", "The remaining notes are on the crystal's structure and ground state.", "The magnetic order is undecided, since the lowest states are too close to rank with confidence. The spins lie 7.7 Å or more apart and hardly couple, so they would be paramagnetic at all but the lowest temperatures."]}, "run_times": {"this_property": ["HSE06 single point with band energies (10 atoms, 3×3×3 k-mesh, bands at 3 k-points, spin-polarised): 40 s on 16 vCPUs (AMD EPYC).", "r²SCAN+U single point with independent-particle optics, 2 runs (10 atoms, 128 k-points, spin-polarised): 56 s (1 k-point for the optics, 32 empty bands) and 10 min (68 empty bands, k·p interpolation between the k-points) on 4 vCPUs (Intel Xeon).", "Together these used 56 vCPU-minutes."]}}